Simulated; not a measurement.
{"formula": "ZrTaC2", "space_group": "P4/mmm", "property": "electric field gradients and quadrupole couplings", "method": {"name": "r²SCAN", "program": "dft", "known_error": "In our tests on 74 crystals, 83 quadrupole couplings of various elements lay typically 10% from the measured ones, and within 25% four times in five, though small ones can be far off."}, "notes": ["The gradients are for atoms at rest. Vzz is the tensor's principal value of largest size. A coupling is the size of eQVzz/h, for the isotope's tabulated quadrupole moment Q (Stone, IAEA, INDC(NDS)-0833, 2021). A site's number counts its element's sites in the structure's order.", "Spin–orbit coupling is left out, which can move the gradients at and beside Ta. In our tests it moved some heavy elements' by next to nothing, and Bi's in Bi₂Se₃ by over half."], "caution": "Some of these results are doubtful; see the notes after them.", "values": {"sites": {"Zr": {"Vzz_1e21_V_per_m2": 1.04, "asymmetry": 0.0, "isotope": "91Zr", "quadrupole_coupling_size_MHz": 4.42, "highest_NQR_line_MHz": 1.33}, "Ta": {"Vzz_1e21_V_per_m2": -7.61, "asymmetry": 0.0, "Vzz_axis": "along c (towards a neighbouring C)", "isotope": "181Ta", "quadrupole_coupling_size_MHz": 583, "highest_NQR_line_MHz": 125}, "C1": {"Vzz_1e21_V_per_m2": -0.27, "asymmetry": 0.0}, "C2": {"Vzz_1e21_V_per_m2": 0.22, "asymmetry": 0.0}}}, "structure": {"cell": {"a": 3.239, "c": 4.565}, "sites": [["Zr", "1a", 0, 0, 0], ["Ta", "1d", 0.5, 0.5, 0.5], ["C", "1b", 0, 0, 0.5], ["C", "1c", 0.5, 0.5, 0]], "relaxed_in": "r²SCAN", "starting_structure": "a calculated one from the Open Quantum Materials Database"}, "ground_state": {"method": "r²SCAN", "program": "dft", "energy_above_hull_meV_per_atom": 49, "magnetic_order": "none"}, "notes_on_the_results": {"notes": ["By Löwdin's projections, Ta's d orbitals hold 3.64 electrons, and dxy + dx²−y² − (dxz + dyz)/2 − dz² is −0.06, with z along the axis of Vzz. These counts move charge from anions to cations, so they compare only between sites with like neighbours, and to about 0.03 electron. A positive imbalance makes Vzz more positive, but uneven p orbitals, which aren't counted, often outweigh it.", "At Zr, C1 and C2, a coarser mesh of k-points may change the gradient by up to a quarter, or by 0.04 × 10²¹ V/m² where it is small.", "The remaining notes are on the crystal's structure and ground state.", "The crystal lies 49 meV per atom above another structure of this formula, one from the Materials Project in space group R-3m."]}, "run_times": {"this_property": ["r²SCAN single point with electric field gradients (4 atoms, 20,736 k-points): 11 s on 16 vCPUs (AMD EPYC).", "r²SCAN single point with electric field gradients (4 atoms, 8,100 k-points): 14 s on 4 vCPUs (AMD EPYC).", "r²SCAN single point (4 atoms, 4,356 k-points): 11 s on 4 vCPUs (AMD EPYC).", "Together these used 4.6 vCPU-minutes."]}}